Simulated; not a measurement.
{"formula": "Ba2Zn4Ga", "space_group": "P2_1/m", "property": "optical response and colour of a metal", "method": {"name": "r²SCAN", "program": "dft", "known_error": "In our tests on 21 metals, its reflectance near 633 nm missed the measured one by 4 percentage points in the median, but by 19 to 28 in copper, TiN and AuAl₂, and in an earlier test by 38 in VN."}, "notes": ["The spectrum is that of independent particles, without local fields or spin–orbit coupling. The free electrons' damping isn't calculated, but taken as 0.1 eV. The transitions between bands are smeared by 0.1 eV, and their lifetimes, which would smooth peaks and dips, are left out.", "A reflectance is a flat surface's at normal incidence, and the colour is that of its mirror reflection in daylight. They and ε are means over polarisations. The film is free-standing and has that mean ε, and the sunlight is AM1.5G. The sphere is far smaller than the wavelength, and a value for a range is a mean over photon energy.", "The lowest plasmon is taken as the first energy at which ε₁ rises through zero with an ε₂ under 2, or under 5 if that zero is sharp. The strongest peak of energy loss can lie far higher. Over 8 eV ε₁ often grazes zero, so the plasmon can be many eV wide, and another zero could have counted. Its energy hasn't been tested against measurement."], "caution": "The crystal's structure or ground state is in some doubt; see the notes after the results.", "structure": {"cell": {"a": 6.731, "b": 6.288, "c": 8.535, "beta": 97.81}, "sites": [["Ba", "2e", 0.0971, 0.25, 0.4093], ["Ba", "2e", 0.7887, 0.25, 0.9713], ["Zn", "2e", 0.3504, 0.25, 0.0944], ["Zn", "2e", 0.6298, 0.25, 0.572], ["Zn", "4f", 0.4303, 0.5421, 0.6914], ["Ga", "2e", 0.227, 0.25, 0.8021]], "relaxed_in": "r²SCAN", "starting_structure": "a calculated one from the Alexandria database"}, "values": {"unscreened_plasma_energy_of_free_electrons_eV": 2.78, "least_unscreened_plasma_energy_over_polarisations_eV": 2.18, "polarisation_of_plasmon_and_onset": "in the direction in which the crystal conducts best", "lowest_plasmon_eV": 9.9, "interband_onset_eV": null, "reflectance_percent": {"450 nm": 52, "550 nm": 54, "633 nm": 56, "650 nm": 56}, "permittivity_at_633_nm": {"ε1": -3.5, "ε2": 17}, "interband_ε2": {"0.5 eV": 60, "0.75 eV": 41, "1 eV": 32, "1.25 eV": 28, "1.5 eV": 23, "2 eV": 16, "3 eV": 11, "5 eV": 4.1}, "plasmonic_quality_−ε1/ε2_at_633_nm": 0.21, "colour_CIELAB": {"L*": 78, "a*": 2, "b*": 1, "C*": 2}, "sunlight_absorbed_by_an_opaque_piece_percent": 42, "daylight_through_a_10_nm_film_percent": 28, "width_of_hyperbolic_range_eV": 0.0, "absorption_of_a_small_sphere_in_water_um2_per_um3": {"400 to 700 nm": 19, "700 to 1350 nm": 5.6}, "mean_interband_ε2_from_800_to_2500_nm": 34}, "ground_state": {"method": "r²SCAN", "program": "dft", "energy_above_hull_meV_per_atom": 62, "magnetic_order": "none"}, "notes_on_the_results": {"notes": ["The free electrons' plasma energy is 2.78 eV (3.1 nearly perpendicular to the ab plane, 3.0 along b and 2.2 at 8° from a). The plasmon is given for light polarised in the direction in which the crystal conducts best. With the transitions between bands, the lowest plasmon lies at 9.90 eV, where that polarisation's ε₁ rises through zero and ε₂, with the free electrons' part, is 0.63.", "For light polarised in the direction in which the crystal conducts best, the ε₂ of the transitions between bands is already over 1 at 0.3 eV, the lowest energy that is looked at, so no onset is given. A clear window, in which it stays under 1 just above the plasmon, is looked for only where the plasmon lies under 5 eV.", "At 633 nm, by axis, ε is −7.4 + 16i nearly perpendicular to the ab plane, −4.9 + 18i along b and 1.7 + 17i at 8° from a. Depending on the polarisation, the reflectance runs from 50 to 60%, a contrast of 10 points.", "The absorption of a small sphere of it in water has no strong, clear peak between 0.5 and 5 eV, but rises to 134 μm² per μm³ by 5 eV. The sphere's plasmon needs ε₁ near −3.5 and a small ε₂.", "From 0.41 eV to 2.19 eV, ε₁ is negative for one polarisation and positive for another, and that is the widest of several such stretches. But to count as hyperbolic it has to be larger in size than ε₂ in both, and no such range is 0.05 eV wide. Within that stretch it comes nearest at 1.08 eV, where ε is −10 + 35i along b and 8.0 + 22i at 8° from a.", "The remaining notes are on the crystal's structure and ground state.", "The crystal's relaxation moved far from the starting structure."]}, "run_times": {"this_property": ["r²SCAN single point with independent-particle optics (14 atoms, 160 k-points, 80-point k-mesh for the optics, 201 bands, k·p interpolation between the k-points): 65 s on 16 vCPUs (Intel Xeon)."]}}